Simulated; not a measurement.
{"formula": "BaMgPdGe2", "space_group": "I-4m2", "property": "electric field gradients and quadrupole couplings", "method": {"name": "r²SCAN", "program": "our DFT code", "known_error": "In our tests on 74 crystals, 83 quadrupole couplings of various elements lay typically 10% from the measured ones, and within 25% four times in five, though small ones can be far off."}, "notes": ["The gradients are for atoms at rest. Vzz is the tensor's principal value of largest size. A coupling is the size of eQVzz/h, for the isotope's tabulated quadrupole moment Q (Stone, IAEA, INDC(NDS)-0833, 2021).", "The gradient at Pd is what is left of large parts that cancel. In our repeats of gradients over 0.3 × 10²¹ V/m² that passed our other checks, our DFT code's and VASP's sizes differed by over a quarter at 3 of 36 sites of Pd and 12 of 55 of Pt."], "caution": "Some of these results are doubtful; see the notes after them.", "values": {"sites": {"Ba": {"Vzz_1e21_V_per_m2": 3.94, "asymmetry": 0.0, "isotope": "137Ba", "quadrupole_coupling_size_MHz": 22.5, "highest_NQR_line_MHz": 11.2}, "Mg": {"Vzz_1e21_V_per_m2": -0.18, "asymmetry": 0.0, "Vzz_axis": "along c", "isotope": "25Mg", "quadrupole_coupling_size_MHz": 0.889, "highest_NQR_line_MHz": 0.267}, "Pd": {"Vzz_1e21_V_per_m2": 1.13, "asymmetry": 0.0, "isotope": "105Pd", "quadrupole_coupling_size_MHz": 18.1, "highest_NQR_line_MHz": 5.43}, "Ge": {"Vzz_1e21_V_per_m2": -9.36, "asymmetry": 0.53, "isotope": "73Ge", "quadrupole_coupling_size_MHz": 44.3, "highest_NQR_line_MHz": 7.22}}}, "structure": {"cell": {"a": 4.493, "c": 11.101}, "sites": [["Ba", "2a", 0, 0, 0], ["Mg", "2c", 0, 0.5, 0.25], ["Pd", "2d", 0, 0.5, 0.75], ["Ge", "4e", 0, 0, 0.3818]], "relaxed_in": "r²SCAN", "starting_structure": "a calculated one from the Alexandria database"}, "ground_state": {"method": "r²SCAN", "program": "our DFT code", "energy_above_hull_meV_per_atom": 63, "magnetic_order": "none"}, "notes_on_the_results": {"notes": ["At Ba, Pd and Ge, a coarser mesh of k-points may change the gradient by up to a quarter, or by 0.04 × 10²¹ V/m² where it is small."]}, "run_times": {"this_property": ["Our DFT code, r²SCAN single point with electric field gradients (5 atoms, 3,888 k-points): 15 s on 16 vCPUs (AMD EPYC).", "Our DFT code, r²SCAN single point with electric field gradients (5 atoms, 1,600 k-points): 28 s on 4 vCPUs (AMD EPYC).", "Together these used 5.9 vCPU-minutes."]}}